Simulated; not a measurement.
{"formula": "Sr2P6O17", "space_group": "P2_1", "property": "relaxed structure and formation energy", "method": {"name": "r²SCAN", "program": "dft", "known_error": "On oxides and halides in our tests, it missed measured formation enthalpies by 0.07 eV per atom and volumes by 1% on average. Its competing phases and elements may have used any of our builds. Put on one zero, their energies agreed within 0.13 meV per atom in nine of ten, but about one magnetic run in fifty ended in another state."}, "notes": ["A learned potential took the relaxation's first steps, and DFT finished it. No distortion of lower symmetry was looked for, except any that an order of spins or orbitals brings, so the crystal may be unstable against one.", "The hull is built from a list of measured and predicted phases of these elements, in the same method. Most of those were relaxed by a learned potential and then loosely by DFT, which in a few left the potential's cell as it was.", "A label such as Sr1 counts that element's sites, in the structure's order.", "The formation energy is relative to fcc Sr (ferromagnetic in r²SCAN, unlike the real metal; the moments lower that metal by about 8 meV per Sr atom), black P (measured enthalpies usually start from red P or else from white P, which lies higher) and O₂ molecules.", "Our list of phases has no other structure of this formula, so none was compared.", "The gap in r²SCAN is typically 20 to 30% too narrow, by our tests."], "values": {"formation_energy_eV_per_atom": -2.573, "energy_above_hull_meV_per_atom": 0, "cohesive_energy_eV_per_atom": 5.46, "band_gap_eV": 6.3, "gap_is_direct": true, "least_direct_gap_eV": 6.3, "density_g_per_cm3": 3.16, "volume_Å3_per_atom": 13.3, "magnetic_order": "none", "dimensions_of_bonding": 3, "is_polar": true, "nearest_neighbours_Å": {"P–O": 1.46, "Sr–O": 2.47}, "neighbours": {"Sr1": "8 O (7 at 2.47 to 2.64 and 1 at 3.03 Å)", "Sr2": "8 O at 2.49 to 2.99 Å [1 more O at 3.37 Å]", "P1, P2, P3, P4, P5 and P6": "4 O at 1.46 to 1.65 Å", "O1 and O4": "1 P at 1.47 to 1.49 Å and 2 Sr (1 at 2.53 to 2.58 and 1 at 2.96 to 2.99 Å)", "O2, O7 and O11": "1 P at 1.48 to 1.49 Å and 2 Sr at 2.53 to 2.69 Å", "O3, O6, O8, O10, O13 and O15": "2 P at 1.55 to 1.64 Å (130 to 149° apart)", "O5, O9, O14, O16 and O17": "1 P at 1.46 to 1.48 Å and 1 Sr at 2.47 to 2.57 Å", "O12": "2 P at 1.58 and 1.65 Å (125° apart) and 1 Sr at 3.03 Å"}, "lowest_mixture_of_other_formulas": [{"formula": "SrP2O6", "space_group": "P2_1/c", "share_of_atoms": 0.72, "formation_energy_eV_per_atom": -2.736, "structure_is_from": "the Materials Project"}, {"formula": "P2O5", "space_group": "Pnma", "share_of_atoms": 0.28, "formation_energy_eV_per_atom": -2.118, "structure_is_from": "the Materials Project"}], "energy_above_that_mixture_meV_per_atom": -10}, "measured": ["Measured at an unlisted temperature: a = 7.158 Å, b = 13.025 Å, c = 7.172 Å and β = 105.26° (Koordinatsionnaya Khimiya 4, 448, 1978; COD 1527088). The relaxed volume is 3.1% larger. In the measured cell, the relaxed fractional coordinates put every atom within 0.13 Å of its measured place.", "Measured: volume 12.90 Å³/atom (diffraction)."], "structure": {"cell": {"a": 7.189, "b": 13.318, "c": 7.204, "beta": 105.33}, "sites": [["Sr", "2a", 0.19, 0, 0.3784], ["Sr", "2a", 0.2155, 0.7143, 0.6716], ["P", "2a", 0.0134, 0.7799, 0.1016], ["P", "2a", 0.2425, 0.4595, 0.0228], ["P", "2a", 0.2592, 0.4911, 0.4466], ["P", "2a", 0.318, 0.2695, 0.4985], ["P", "2a", 0.3243, 0.9666, 0.8817], ["P", "2a", 0.34, 0.1811, 0.8839], ["O", "2a", 0.079, 0.8212, 0.3], ["O", "2a", 0.0946, 0.552, 0.4727], ["O", "2a", 0.1238, 0.1846, 0.8908], ["O", "2a", 0.1443, 0.5239, 0.8617], ["O", "2a", 0.1464, 0.7505, 0.9882], ["O", "2a", 0.1521, 0.3537, 0.031], ["O", "2a", 0.1693, 0.1924, 0.4134], ["O", "2a", 0.2064, 0.3754, 0.4618], ["O", "2a", 0.2269, 0.979, 0.0359], ["O", "2a", 0.2553, 0.5065, 0.2223], ["O", "2a", 0.2469, 0.9033, 0.7091], ["O", "2a", 0.3517, 0.076, 0.7856], ["O", "2a", 0.3634, 0.2614, 0.7338], ["O", "2a", 0.4564, 0.5155, 0.5623], ["O", "2a", 0.455, 0.435, 0.0198], ["O", "2a", 0.479, 0.1921, 0.0709], ["O", "2a", 0.4942, 0.7748, 0.5459]], "relaxed_in": "r²SCAN", "before_relaxation": {"source": "a measured one from the Crystallography Open Database", "space_group": "P2_1", "cell": {"a": 7.158, "b": 13.025, "c": 7.172, "beta": 105.26}, "sites": [["Sr", "2a", 0.1938, 0, 0.38], ["Sr", "2a", 0.2142, 0.7143, 0.67], ["P", "2a", 0.0138, 0.775, 0.1031], ["P", "2a", 0.2358, 0.4569, 0.0217], ["P", "2a", 0.2578, 0.4889, 0.4446], ["P", "2a", 0.3175, 0.2675, 0.5011], ["P", "2a", 0.3302, 0.9642, 0.8833], ["P", "2a", 0.3417, 0.178, 0.885], ["O", "2a", 0.0719, 0.8154, 0.3041], ["O", "2a", 0.0874, 0.5477, 0.471], ["O", "2a", 0.1206, 0.1809, 0.8911], ["O", "2a", 0.1437, 0.5224, 0.8645], ["O", "2a", 0.1467, 0.7449, 0.988], ["O", "2a", 0.1512, 0.3489, 0.0286], ["O", "2a", 0.1659, 0.1911, 0.4207], ["O", "2a", 0.2186, 0.3724, 0.4647], ["O", "2a", 0.2362, 0.977, 0.0415], ["O", "2a", 0.2533, 0.5007, 0.2211], ["O", "2a", 0.257, 0.8988, 0.715], ["O", "2a", 0.353, 0.0725, 0.7911], ["O", "2a", 0.3648, 0.2606, 0.7362], ["O", "2a", 0.4408, 0.5171, 0.562], ["O", "2a", 0.4481, 0.4325, 0.0162], ["O", "2a", 0.4793, 0.1915, 0.0781], ["O", "2a", 0.4924, 0.7731, 0.5427]]}}, "notes_on_the_results": {"notes": ["Through its 8 O, Sr1 shares a face with 1 Sr, edges with 1 Sr and 1 P, and corners with 7 P. Through its 8 O, Sr2 shares a face with 1 Sr, an edge with 1 Sr, and corners with 8 P. Through their 4 O, P1, P3 and P4 each share corners with 3 Sr and 2 P (P–O–P 130 to 149°). Through their 4 O, P2 and P6 each share corners with 2 Sr and 3 P (P–O–P 125 to 149°). Through its 4 O, P5 shares an edge with 1 Sr, and corners with 2 Sr and 2 P (P–O–P 125 to 142°).", "The relaxed crystal is itself among the listed phases, one from the Materials Project, and the Materials Project or the COD lists a sample in its space group.", "No moments survive from a start with parallel spins.", "The band gap is direct, at Γ."]}, "run_times": {"relaxation_and_ground_state": ["The learned potential PET-MAD, first guess at the structure, which DFT may not use (50 atoms): 22 s on 4 vCPUs (Intel Xeon).", "r²SCAN single point, 2 runs (50 atoms): 28 s (20 k-points, spin-polarised) and 39 s (60 k-points) on 16 vCPUs (AMD EPYC).", "r²SCAN relaxation (50 atoms, 20 k-points, 6 steps): 37 s on 16 vCPUs (AMD EPYC).", "r²SCAN single point with band energies, 2 runs (50 atoms, 20 k-points): 26 s (bands at 15 k-points) and 61 s (bands at 57 k-points) on 16 vCPUs (AMD EPYC).", "Together these used 52 vCPU-minutes."]}}